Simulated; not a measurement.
{"formula": "ScHf3S6", "space_group": "C2/m", "property": "optical response and colour of a metal", "method": {"name": "r²SCAN", "program": "dft", "known_error": "In our tests on 21 metals, its reflectance near 633 nm missed the measured one by 4 percentage points in the median, but by 19 to 28 in copper, TiN and AuAl₂, and in an earlier test by 38 in VN."}, "notes": ["The spectrum is that of independent particles, without local fields or spin–orbit coupling. The free electrons' damping isn't calculated, but taken as 0.1 eV. The transitions between bands are smeared by 0.1 eV, and their lifetimes, which would smooth peaks and dips, are left out.", "A reflectance is a flat surface's at normal incidence, and the colour is that of its mirror reflection in daylight. They and ε are means over polarisations. The film is free-standing and has that mean ε, and the sunlight is AM1.5G. The sphere is far smaller than the wavelength, and a value for a range is a mean over photon energy. The dip is the lowest clear local minimum from 390 to 750 nm, and its place is only rough.", "The lowest plasmon is taken as the first energy at which ε₁ rises through zero with an ε₂ under 2, or under 5 if that zero is sharp. The strongest peak of energy loss can lie far higher. Over 8 eV ε₁ often grazes zero, so the plasmon can be many eV wide, and another zero could have counted. Its energy hasn't been tested against measurement."], "structure": {"cell": {"a": 6.294, "b": 10.787, "c": 6.261, "beta": 109.59}, "sites": [["Sc", "2a", 0, 0, 0], ["Hf", "2d", 0, 0.5, 0.5], ["Hf", "4g", 0, 0.328, 0], ["S", "4i", 0.2533, 0, 0.7522], ["S", "8j", 0.2474, 0.3322, 0.7434]], "relaxed_in": "r²SCAN", "starting_structure": "a calculated one, made by putting other elements into a structure from the Materials Project or the Crystallography Open Database and relaxing it with the learned potential PET-OMat"}, "values": {"unscreened_plasma_energy_of_free_electrons_eV": 4.11, "least_unscreened_plasma_energy_over_polarisations_eV": 3.43, "polarisation_of_plasmon_and_onset": "in the direction in which the crystal conducts best", "lowest_plasmon_eV": 20.58, "interband_onset_eV": null, "reflectance_percent": {"450 nm": 21, "550 nm": 13, "633 nm": 26, "650 nm": 33}, "permittivity_at_633_nm": {"ε1": -0.3, "ε2": 2.7}, "dip_in_reflectance": {"wavelength_nm": 560, "reflectance_percent": 12}, "interband_ε2": {"0.5 eV": 5.3, "0.75 eV": 1.5, "1 eV": 4.9, "1.25 eV": 16, "1.5 eV": 7.9, "2 eV": 2.3, "3 eV": 3.8, "5 eV": 6.5}, "plasmonic_quality_−ε1/ε2_at_633_nm": 0.11, "colour_CIELAB": {"L*": 46, "a*": 15, "b*": -10, "C*": 18}, "sunlight_absorbed_by_an_opaque_piece_percent": 56, "daylight_through_a_10_nm_film_percent": 76, "width_of_hyperbolic_range_eV": 0.2, "absorption_of_a_small_sphere_in_water_um2_per_um3": {"400 to 700 nm": 19, "700 to 1350 nm": 17}, "mean_interband_ε2_from_800_to_2500_nm": 7.3}, "ground_state": {"method": "r²SCAN", "program": "dft", "energy_above_hull_meV_per_atom": 16, "magnetic_order": "none"}, "notes_on_the_results": {"notes": ["The free electrons' plasma energy is 4.11 eV (4.5 at 51° from c, 4.3 along b and 3.4 at 31° from a). The plasmon is given for light polarised in the direction in which the crystal conducts best. That polarisation's ε₁ first rises through zero at 2.00 eV, but with an ε₂ of 2.2 that is too damped to count as a plasmon. With such a loss a zero counts only if its width is under a fifth of its energy, and this one's width is 0.41 eV. The lowest zero that is sharp, or has little loss, is the plasmon at 20.58 eV.", "Up to 8 eV, the mean ε₂ of the transitions between bands has local peaks of 16 at 1.2 eV and 8.5 at 5.7 eV. For light polarised in the direction in which the crystal conducts best, the ε₂ of the transitions between bands is already over 1 at 0.3 eV, the lowest energy that is looked at, so no onset is given. A clear window, in which it stays under 1 just above the plasmon, is looked for only where the plasmon lies under 5 eV.", "At 633 nm, by axis, ε is −1.0 + 3.0i nearly perpendicular to the bc plane, −0.80 + 2.5i along b and 0.89 + 2.6i at 7° from c. Depending on the polarisation, the reflectance runs from 17 to 32%, a contrast of 15 points.", "Between 0.5 and 5 eV, a small sphere of it in water absorbs with its most prominent peak at 1.81 eV, where its cross-section for each volume is 45 μm² per μm³ and ε is −2.8 + 3.3i for the polarisation that absorbs most. The sphere's plasmon needs ε₁ near −3.5 and a small ε₂.", "From 0.89 eV to 1.09 eV the crystal is hyperbolic: ε₁ is negative for one polarisation and positive for another, and in both larger in size than ε₂. The loss matters least at 0.96 eV, where ε is −16 + 3.4i at 47° from c and 8.5 + 3.9i at 27° from a. Its lower end is set by the positive ε₁, and just beyond it ε is 2.2 + 2.8i at 29° from a. Its upper end is set by the positive ε₁, and just beyond it ε is 15 + 15i at 27° from a."]}, "run_times": {"this_property": ["r²SCAN single point with independent-particle optics (10 atoms, 288 k-points, 78 empty bands, k·p interpolation between the k-points): 90 min on 4 vCPUs (AMD EPYC)."]}}